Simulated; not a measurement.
{"formula": "Te2SeO7", "space_group": "Pmn2_1", "property": "surface energy and band edges", "of": {"face": "(0 1 0)", "termination": "O, with Se at 1.51 Å, 2 O at 1.72 Å and O at 2.67 Å beneath it as cut"}, "method": {"name": "r²SCAN+rVV10 on a slab, with HSE06 for the band edges that are marked so", "program": "dft", "known_error": "In our tests on ten faces, ionisation energies were on average 0.4 eV off in HSE06 and 0.8 in r²SCAN, and up to 1.1 and 1.7 too low (MgO), and seven faces' affinities 0.3 and 0.4 eV off on average, and up to 0.9 and 1.2; the surface energy is untested."}, "notes": ["Layers, chains or molecules can stay where the learned potential left them, with forces under the limit, so the outer atoms' moves are unsure.", "The cut isn't flat, but goes round some atoms.", "The cut breaks no bond between nearest neighbours.", "The slab is bare and stoichiometric. A learned potential (PET-OMat) chose its cut and starting positions, from which r²SCAN+rVV10 relaxed it, with its middle held. A reconstruction may have been missed.", "The values leave out spin–orbit coupling.", "The remaining notes are on the crystal's structure and ground state.", "The gap in r²SCAN+rVV10 is typically 20 to 30% too narrow, by our tests."], "structure": {"cell": {"a": 8.577, "b": 7.371, "c": 4.768}, "sites": [["Te", "4b", 0.2062, 0.1709, 0], ["Se", "2a", 0, 0.4595, 0.4315], ["O", "2a", 0, 0.103, 0.1293], ["O", "2a", 0, 0.3027, 0.6792], ["O", "2a", 0, 0.6649, 0.5561], ["O", "4b", 0.1588, 0.431, 0.2363], ["O", "4b", 0.2147, 0.9165, 0.8469]], "relaxed_in": "r²SCAN+rVV10", "starting_structure": "a calculated one from the Open Quantum Materials Database", "slab": {"atoms": 60, "thickness_A": 22.1, "surface_cell": {"a": 4.77, "b": 8.58, "gamma": 90.0}}}, "values": {"surface_energy_J_per_m2": 0.35, "cleavage_energy_meV_per_A2": 44.3, "ionisation_energy_eV": 8.37, "electron_affinity_eV": 4.73, "ionisation_energy_hse06_eV": 9.03, "electron_affinity_hse06_eV": 4.48, "gap_at_face_eV": 3.64, "tensile_surface_stress_averaged_over_directions_N_per_m": 0.2, "outer_atoms_move_out_from_slab_middle_A": {"O": -0.16}}, "ground_state": {"method": "r²SCAN+rVV10", "program": "dft", "energy_above_hull_meV_per_atom": 37, "magnetic_order": "none"}, "run_times": {"this_property": ["The learned potential PET-OMat, first guess at the structure, which DFT may not use (20 atoms): 11 s on 4 vCPUs (AMD EPYC).", "The learned potential PET-OMat, screening and relaxations of candidate slabs, 3 runs (at most 128 atoms): from 3.0 min (1 face) to 13 min (13 faces) on 16 vCPUs (AMD EPYC), summing to 19 min.", "r²SCAN+rVV10 relaxation in a fixed cell, 2 runs (40 atoms, 8 k-points, cell with vacuum): 66 s (6 steps) and 2.4 min (7 steps) on 4 vCPUs (Intel Xeon 6975P-C).", "r²SCAN+rVV10 single point, 4 runs: from 13 s (20 atoms, 50 k-points) to 56 s (40 atoms, 15 k-points, cell with vacuum) on 4 vCPUs, summing to 2.1 min.", "r²SCAN+rVV10 relaxation in a fixed cell, 4 runs (cell with vacuum): from 35 s (40 atoms, 12 k-points, 9 steps) to 57 s (60 atoms, 12 k-points, 8 steps) on 16 vCPUs (AMD EPYC), summing to 3.0 min.", "r²SCAN+rVV10 single point, 5 runs (cell with vacuum): from 13 s (40 atoms, 6 k-points) to 30 s (60 atoms, 15 k-points) on 16 vCPUs (AMD EPYC), summing to 2.0 min.", "r²SCAN+rVV10 single point, 3 runs: from 15 s (20 atoms, 45 k-points) to 31 s (40 atoms, 6 k-points, cell with vacuum) on 4 vCPUs (AMD EPYC), summing to 76 s.", "r²SCAN+rVV10 single point with band energies, 3 runs (60 atoms, cell with vacuum): from 57 s (10 k-points, bands at 18 k-points) to 71 s (15 k-points, bands at 22 k-points) on 16 vCPUs (AMD EPYC), summing to 3.2 min.", "r²SCAN+rVV10 single point with band energies, 2 runs (20 atoms, bands at 1 k-point): 15 s (24 k-points) and 18 s (45 k-points) on 4 vCPUs (AMD EPYC).", "HSE06 single point with band energies (20 atoms, 24 k-points, bands at 4 k-points): 37 s on 16 vCPUs (AMD EPYC).", "HSE06 single point, 3 runs (40 atoms, 6 k-points, cell with vacuum): 58 to 76 s each on 16 vCPUs (AMD EPYC), summing to 3.2 min.", "Together these used 8.7 vCPU-hours.", "These runs were for 3 cuts of its faces together."]}}